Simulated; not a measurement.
{"formula": "Mg2CoRuAs2", "space_group": "Ibam", "property": "Mössbauer parameters", "of": {"nucleus": "99Ru"}, "method": {"name": "r²SCAN", "program": "dft", "known_error": "In our tests its isomer shifts missed 11 measured ones by 0.06 mm/s on average, of a range of 1.9."}, "notes": ["The parameters are for atoms at rest. Velocities are for the γ ray of 89.4 keV. The coupling is eQVzz, for the excited level's tabulated quadrupole moment Q of +231 mb (Stone, IAEA, INDC(NDS)-0833, 2021).", "The hyperfine field rests on the calculated magnetic order, leaves out its orbital and dipolar parts, which can be as large, and isn't given as a value. In our tests on two oxides, with parallel spins, it was 0.9 and 2.9 times the measured one.", "The isomer shift is against Ru metal, from the density at the nucleus by a straight line that is fitted to the measured shifts of 11 sites. Four of those are complex ions, which we calculated in salts of our own choice. We haven't compared this nucleus's calculated couplings with measured ones.", "The gradients are those of the magnetic state, whose order, uneven filling of the orbitals or slight distortion can give a site a gradient or an asymmetry that the structure's symmetry forbids.", "The remaining notes are on the crystal's structure and ground state.", "r²SCAN puts the magnetic metals Cr, Fe and Co too low in energy beside many of their compounds, so one that has been made can seem unstable, most of all where that element is among its competing phases.", "r²SCAN can give a metal moments that are too large, or that the real one lacks, and can choose the wrong order."], "values": {"sites": {"Ru": {"isomer_shift_mm_per_s": -0.55, "quadrupole_coupling_mm_per_s": -0.2, "Vzz_1e21_V_per_m2": -2.61, "asymmetry": 0.53, "Vzz_axis": "along c", "contact_hyperfine_field_T": null}}}, "structure": {"cell": {"a": 5.633, "b": 11.927, "c": 5.769}, "sites": [["Mg", "8j", 0.2485, 0.1568, 0], ["Co", "4a", 0, 0, 0.25], ["Ru", "4b", 0.5, 0, 0.25], ["As", "8j", 0.2369, 0.8835, 0]], "relaxed_in": "r²SCAN", "starting_structure": "a calculated one from the Alexandria database"}, "ground_state": {"method": "r²SCAN", "program": "dft", "energy_above_hull_meV_per_atom": 115, "magnetic_order": "antiferromagnetic"}, "notes_on_the_results": {"notes": ["At Ru the calculation gives a contact hyperfine field of zero.", "By Löwdin's projections, Ru's d orbitals hold 7.75 electrons, and dxy + dx²−y² − (dxz + dyz)/2 − dz² is +0.09, with z along the axis of Vzz. These counts move charge from anions to cations, so they compare only between sites with like neighbours, and to about 0.03 electron. A positive imbalance makes Vzz more positive, but uneven p orbitals, which aren't counted, often outweigh it."]}, "run_times": {"this_property": ["r²SCAN single point with electric field gradients, 2 runs (24 atoms, spin-polarised): 74 s (240 k-points) and 4.1 min (480 k-points) on 16 vCPUs (AMD EPYC).", "r²SCAN single point (24 atoms, 288 k-points, spin-polarised): 3.5 min on 16 vCPUs (AMD EPYC).", "Together these used 2.3 vCPU-hours."]}}